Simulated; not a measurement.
{"formula": "CoTi4(PO4)6", "space_group": "R-3", "property": "Bader charges", "method": {"name": "r²SCAN+U (U = 2.3 eV on Co and 1.4 eV on Ti), with Bader's analysis of the density", "program": "our DFT code", "known_error": "In our tests on over 100 crystals, our DFT code's and VASP's mean charges of an element differed by 0.01 e in the median, and by about 0.3 e at most, in perchlorates, where our DFT code's match a calculation with all the electrons."}, "notes": ["Sites are numbered by element in the order of the structure's list, and are given only where an element's atoms differ by 0.05 e or more.", "A Bader charge is not an oxidation state: in a salt it's usually smaller, and in an alloy it also counts how the atoms share the space.", "Our own script averages the atoms' charges, and gives any maximum of the density on a bond between two like atoms of a non-metal or metalloid to those atoms.", "The remaining notes are on the crystal's structure and ground state.", "In our tests on oxides, the gap in r²SCAN with a U missed measured ones by 0.5 eV on average, and was about as often too wide as too narrow.", "r²SCAN+U can choose the wrong magnetic order, or give one to a crystal that really has none."], "caution": "The crystal's structure or ground state is in some doubt; see the notes after the results.", "structure": {"cell": {"a": 8.581, "c": 20.625}, "sites": [["Co", "3a", 0, 0, 0], ["Ti", "6c", 0, 0, 0.1459], ["Ti", "6c", 0, 0, 0.3683], ["P", "18f", 0.0076, 0.292, 0.7462], ["O", "18f", 0.0117, 0.1922, 0.8079], ["O", "18f", 0.0102, 0.1914, 0.6866], ["O", "18f", 0.0219, 0.1965, 0.4187], ["O", "18f", 0.0277, 0.8434, 0.9233]], "relaxed_in": "r²SCAN+U (U = 2.3 eV on Co and 1.4 eV on Ti)", "starting_structure": "a calculated one from the Materials Project"}, "values": {"mean_charges_e": {"Co": 1.51, "Ti": 2.51, "P": 3.91, "O": -1.46}, "charges_of_unlike_sites_e": {"O1": -1.42, "O2": -1.49, "O3": -1.44, "O4": -1.49}, "mean_basin_volumes_Å3": {"Co": 10.9, "Ti": 6.8, "P": 2.8, "O": 15.7}}, "ground_state": {"method": "r²SCAN+U", "program": "our DFT code", "energy_above_hull_meV_per_atom": 0, "magnetic_order": "ferromagnetic", "kind_of_order_is_decided_in_this_method": false}, "notes_on_the_results": {"notes": ["The remaining notes are on the crystal's structure and ground state.", "The magnetic order is undecided, since the lowest states are too close to rank with confidence. The spins lie 8.5 Å or more apart and hardly couple, so they would be paramagnetic at all but the lowest temperatures."]}, "run_times": {"this_property": ["Our DFT code, r²SCAN+U single point with Bader charges (35 atoms, 144 k-points, spin-polarised): 2.1 min on 16 vCPUs (AMD EPYC)."]}}